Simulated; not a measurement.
{"formula": "La3Zn7Ga4", "space_group": "C2/m", "property": "plasma frequency and Fermi velocity", "method": {"name": "r²SCAN", "program": "The DFT code and BoltzTraP2 26.3.1", "known_error": "In our tests on 28 metals, its plasma frequencies missed the measured ones by 13% in the median and were mostly too high, most of all in the magnets Fe and FeSn, at 1.7 and 2.6 times the measured."}, "notes": ["BoltzTraP2 interpolated the bands from 1566 irreducible k-points. The sums over the Fermi surface are at 300 K, without spin–orbit coupling. The plasma frequency is Drude's, unscreened. All electrons are taken to have one mean free path λ, which isn't calculated. Correlations that make electrons heavier are left out."], "structure": {"cell": {"a": 16.203, "b": 4.426, "c": 9.37, "beta": 125.18}, "sites": [["La", "2a", 0, 0, 0], ["La", "4i", 0.3009, 0, 0.299], ["Zn", "2c", 0, 0, 0.5], ["Zn", "4i", 0.1466, 0, 0.8727], ["Zn", "4i", 0.3429, 0, 0.7026], ["Zn", "4i", 0.4998, 0, 0.3019], ["Ga", "4i", 0.143, 0, 0.4225], ["Ga", "4i", 0.3455, 0, 0.978]], "relaxed_in": "r²SCAN", "starting_structure": "a calculated one from the Alexandria database"}, "values": {"plasma_frequency_eV": 3.02, "rms_fermi_velocity_1e5_m_per_s": 5.05, "resistivity_times_mean_free_path_1e-16_ohm_m2": 29.1, "lowest_plasma_frequency_eV": 2.36, "highest_plasma_frequency_eV": 3.33, "resistivity_times_mean_free_path_along_best_axis_1e-16_ohm_m2": 23.1, "resistivity_times_mean_free_path_along_worst_axis_1e-16_ohm_m2": 46.9}, "ground_state": {"method": "r²SCAN", "program": "dft", "energy_above_hull_meV_per_atom": 69, "magnetic_order": "none"}, "notes_on_the_results": {"notes": ["The plasma frequency is 3.33 eV along b, 3.26 at 13° from c and 2.36 at 13° from the normal to the bc plane, with a root mean square of 3.02. On their own k-mesh, these sums have 0.27 states per eV and atom at the Fermi level.", "The resistivity times λ is 23.1 × 10⁻¹⁶ Ω m² along b, 26.1 at 15° from c and 46.9 at 15° from the normal to the bc plane, with a harmonic mean of 29.1."]}, "run_times": {"this_property": ["r²SCAN single point with band energies, 7 runs (14 atoms, 189 k-points): from 25 s (bands at 214 k-points) to 80 s (bands at 1,566 k-points) on 16 vCPUs, summing to 4.4 min.", "BoltzTraP2, band interpolation and Boltzmann transport, 4 runs (14 atoms, 6 bands): from 3 s (85 irreducible k-points) to 11 s (1,566 irreducible k-points) on 4 vCPUs (Intel Xeon), summing to 21 s.", "Together these used 72 vCPU-minutes."]}}